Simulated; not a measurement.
{"material": "amorphous SiO₂/largely crystalline HfO₂ with an oxide layer of 50% Ba and 50% Yb", "family": "dipole layers between amorphous silica and largely crystalline hafnia", "design": {"dopant": "Ba", "codopant": "Yb", "share": 50}, "added_cations_1e14_per_cm2": {"Ba": 3.63, "Yb": 3.63}, "method": "Learned potentials made this structure. NEP89 quenched the two films, and PET-MAD relaxed them, and then, with every mass set to 25 u, melted the middle of the stack at 5000 K, held it at 3200 K for 4.5 ps, cooled it to 1400 K in 9 ps and then to 100 K, and relaxed it. r²SCAN in VASP at 420 eV (PAW, Γ point, dipole correction) then relaxed it for up to 12 steps, towards 0.12 eV/Å. Atoms tagged 0 stayed where the potentials put them, and those tagged 2 moved as one body. A threshold shift is the vacuum step of a blank, which is the same stack with a layer of HfO₂, less this stack's. The learned potential is poor for open 4f shells, so it melted Lu in place of Yb, and only the DFT relaxation tells the two apart. There Yb is trivalent, with its 4f electrons held in the core, so their levels are left out of the gap. Our DFT code has no PAW file of Eu, Gd or Yb with 4f in the core, so VASP calculated these cells. The undoped ones are our DFT code's.", "check_against_measurements": "This method missed its check: for six elements, differences between mean shifts were 0.32 V off, where 0.25 was allowed and predicting no change gives 0.44. That supports a large change's direction, and not its size. The other quantities are unchecked. No measured shift was compared for Ba. No measured shift was compared for Yb.", "limits": "There is no silicon channel, gate metal or fixed charge, and the layer was put at the interface by hand. The potentials have no explicit long-range electrostatics. PET-MAD's energies favour large dipoles more than r²SCAN's do, so it probably exaggerates differences between layers. The slab's free faces can set its gap. The melt's height is fixed by an assumed volume for each oxide, which the added thickness mostly repeats.", "note": "This is one small glass. Its step scatters from glass to glass by 0.6 to 1.2 V, depending on the layer, so only the mean of many is a prediction. A state's shares are of its weight inside VASP's PAW spheres, and another division would give other shares.", "zero_of_the_shifts": "The blank only adds HfO₂ to HfO₂, which should shift nothing, yet its vacuum step lies 0.26 ± 0.05 V from that of the stack with no layer, for an unknown cause. So the zero of these shifts is unsure by about that much, and those from the blank were mostly more negative than the measured ones.", "threshold_shift_of_all_cells_V": {"mean": -0.922, "standard_error": 0.08, "cells": 127, "mean_from_the_stack_with_no_layer": -0.654}, "r2SCAN": {"vacuum_step_hafnia_less_silica_eV": -0.811, "slab_gap_eV": 4.134, "highest_filled_state_shares": {"Si": 0.0, "O": 0.9, "Hf": 0.04, "Yb": 0.04, "Ba": 0.01}, "lowest_empty_state_shares": {"Si": 0.0, "O": 0.14, "Hf": 0.85, "Yb": 0.0, "Ba": 0.0}, "threshold_shift_V": -0.668, "largest_force_left_eV_per_angstrom": 0.234, "dopants": {"Ba": {"effective_coordination_number": 5.37, "oxygen_bond_angstrom": 2.727, "share_of_its_oxygens_on_Si": 0.41, "share_of_its_oxygens_on_Hf": 0.59}, "Yb": {"effective_coordination_number": 5.06, "oxygen_bond_angstrom": 2.2, "share_of_its_oxygens_on_Si": 0.29, "share_of_its_oxygens_on_Hf": 0.59}}, "Si_O_Si_bridges": 44, "oxygens_on_one_Si": 8, "O_O_bonds": 0}, "structure_from_the_learned_potentials": {"cell_angstrom": [10.5, 10.5, 29.0], "elements": "Si O Si O O O O O O Si O O Si O O O Si O O O Si O O O Si O O O O O Si O Si Si Si Si Si Si O O O O O Si Si O O O Si O O Si O Si Si O O Si O Si O O O O Si O O O O O Si O O Hf O O O O O O O O Hf Hf O Hf O O Hf O O O O O O O O O Hf Hf Hf Hf Hf Hf Hf O Hf O O O O O Hf Hf Hf Hf O O O Hf O O O Hf O O O Hf O O O O O Hf Hf O O O O Hf O Hf O O O Yb Ba O Ba Yb O Ba Ba Yb O O O O O O O Yb", "tags": "001010011000010001111111000001010000111000110110110101100110010001101110211221221112112121212112221212111221111211212211222211222212122112121221111111111111111111", "positions_angstrom": [[4.132, 8.754, 5.74], [2.688, 8.373, 5.038], [6.978, 9.653, 12.075], [7.721, 10.191, 6.101], [6.333, 9.693, 13.54], [3.812, 10.216, 6.348], [1.936, 1.716, 5.858], [4.239, 2.445, 10.132], [5.941, 8.896, 11.011], [5.612, 3.394, 6.452], [0.353, 2.418, 7.948], [10.269, 0.332, 6.454], [8.254, 7.881, 8.275], [9.343, 2.546, 10.17], [8.756, 3.938, 7.71], [3.432, 5.638, 8.158], [9.342, 2.672, 8.542], [2.236, 0.766, 10.634], [9.831, 6.676, 11.453], [6.853, 2.722, 10.439], [3.158, 6.425, 13.243], [5.376, 4.803, 10.408], [9.066, 1.357, 14.923], [1.345, 6.485, 9.789], [0.407, 1.832, 6.41], [3.043, 1.366, 8.128], [9.001, 9.326, 8.258], [4.945, 4.82, 6.028], [0.233, 7.231, 5.359], [8.195, 8.537, 12.148], [9.237, 6.753, 5.798], [3.645, 7.802, 9.614], [8.638, 3.799, 6.083], [2.546, 6.866, 8.783], [3.883, 5.871, 6.603], [1.753, 7.31, 5.885], [0.85, 7.186, 11.19], [9.294, 2.787, 14.212], [4.454, 10.297, 9.566], [9.83, 2.774, 5.582], [2.514, 5.866, 5.708], [5.71, 3.415, 8.056], [1.588, 0.105, 13.128], [1.985, 9.983, 11.731], [7.04, 8.724, 5.882], [5.704, 4.181, 13.036], [0.977, 8.817, 11.142], [8.46, 1.379, 8.064], [5.569, 3.363, 9.702], [7.665, 0.536, 11.491], [4.424, 7.41, 6.628], [8.274, 7.14, 11.317], [5.634, 8.903, 5.078], [5.702, 5.337, 11.952], [8.121, 2.101, 11.251], [9.16, 6.843, 7.421], [8.917, 5.226, 5.37], [3.499, 1.075, 9.616], [7.985, 7.326, 9.737], [3.354, 1.25, 6.559], [6.888, 8.104, 7.404], [8.707, 7.348, 15.401], [7.098, 3.296, 5.786], [4.581, 2.198, 6.048], [8.854, 0.055, 7.214], [3.474, 9.292, 11.783], [3.568, 2.56, 14.906], [1.863, 7.658, 7.505], [7.162, 6.134, 11.927], [3.191, 7.623, 14.297], [4.411, 8.95, 10.486], [8.114, 7.74, 5.135], [9.154, 1.537, 23.908], [1.594, 1.352, 18.352], [7.973, 5.066, 20.325], [6.345, 1.535, 23.958], [9.155, 5.04, 23.905], [8.07, 10.04, 18.153], [1.415, 3.286, 22.146], [3.911, 8.536, 23.909], [5.12, 1.642, 19.371], [8.017, 8.436, 20.219], [1.573, 8.57, 18.526], [10.45, 10.284, 23.534], [5.245, 4.798, 19.888], [3.948, 3.213, 19.857], [3.906, 1.542, 23.904], [2.502, 3.25, 18.426], [7.783, 1.537, 22.435], [0.43, 3.202, 14.096], [3.946, 6.785, 21.949], [8.068, 6.63, 18.16], [9.161, 8.538, 23.908], [8.115, 1.532, 20.311], [0.045, 4.899, 19.718], [3.902, 5.04, 23.909], [6.344, 5.035, 23.959], [3.94, 3.293, 21.949], [6.669, 5.008, 18.497], [5.2, 6.786, 23.535], [9.316, 10.29, 19.705], [2.534, 5.037, 22.433], [9.203, 3.306, 19.85], [9.454, 6.798, 19.788], [4.195, 6.784, 19.86], [6.666, 3.287, 22.145], [10.452, 6.786, 23.53], [5.491, 6.704, 18.228], [2.965, 10.329, 18.352], [0.304, 6.879, 18.139], [2.719, 1.499, 20.355], [9.192, 3.285, 21.951], [1.897, 3.467, 15.576], [1.605, 5.189, 18.343], [7.782, 5.037, 22.434], [6.843, 8.407, 18.315], [9.194, 10.285, 21.951], [1.096, 5.037, 23.956], [5.348, 8.79, 19.627], [4.205, 10.433, 19.893], [1.095, 1.535, 23.962], [6.352, 8.538, 23.96], [6.669, 10.285, 22.143], [5.195, 3.287, 23.532], [5.901, 3.966, 17.009], [2.87, 6.852, 18.374], [6.67, 6.788, 22.148], [5.202, 10.285, 23.533], [1.419, 10.287, 22.146], [3.945, 10.283, 21.952], [10.469, 1.773, 19.456], [9.195, 6.788, 21.948], [0.312, 10.181, 18.148], [2.538, 8.538, 22.435], [2.531, 1.537, 22.435], [2.85, 8.513, 20.292], [2.783, 5.134, 20.261], [1.421, 6.788, 22.14], [1.475, 1.668, 16.415], [10.446, 3.285, 23.535], [2.97, 4.916, 13.848], [7.787, 8.537, 22.436], [1.102, 8.535, 23.958], [5.975, 8.863, 16.544], [8.353, 3.797, 18.086], [3.766, 7.074, 16.339], [3.537, 10.378, 14.919], [1.804, 6.534, 12.299], [10.357, 9.642, 15.401], [4.937, 4.299, 15.038], [4.491, 6.422, 12.252], [1.986, 3.207, 12.09], [7.319, 1.744, 16.839], [6.784, 7.911, 14.816], [2.112, 8.614, 16.562], [5.474, 6.354, 15.2], [8.546, 3.962, 15.048], [0.492, 4.48, 16.788], [0.023, 8.55, 20.027], [3.008, 5.043, 16.478], [8.693, 2.71, 12.63], [9.16, 5.498, 16.388]]}, "structure_after_r2SCAN": {"cell_angstrom": [10.5, 10.5, 29.0], "elements": "Si O Si O O O O O O Si O O Si O O O Si O O O Si O O O Si O O O O O Si O Si Si Si Si Si Si O O O O O Si Si O O O Si O O Si O Si Si O O Si O Si O O O O Si O O O O O Si O O Hf O O O O O O O O Hf Hf O Hf O O Hf O O O O O O O O O Hf Hf Hf Hf Hf Hf Hf O Hf O O O O O Hf Hf Hf Hf O O O Hf O O O Hf O O O Hf O O O O O Hf Hf O O O O Hf O Hf O O O Yb Ba O Ba Yb O Ba Ba Yb O O O O O O O Yb", "tags": "001010011000010001111111000001010000111000110110110101100110010001101110211221221112112121212112221212111221111211212211222211222212122112121221111111111111111111", "positions_angstrom": [[4.132, 8.754, 5.74], [2.688, 8.373, 5.038], [6.968, 9.693, 11.977], [7.721, 10.191, 6.101], [6.289, 9.826, 13.415], [3.812, 10.216, 6.348], [1.936, 1.716, 5.858], [4.222, 2.505, 10.122], [5.942, 8.907, 10.93], [5.612, 3.394, 6.452], [0.353, 2.418, 7.948], [10.269, 0.332, 6.454], [8.254, 7.881, 8.275], [9.334, 2.568, 10.15], [8.756, 3.938, 7.71], [3.432, 5.638, 8.158], [9.342, 2.672, 8.542], [2.234, 0.834, 10.616], [9.879, 6.749, 11.479], [6.824, 2.686, 10.38], [3.323, 6.696, 13.062], [5.449, 4.869, 10.279], [8.88, 1.552, 14.882], [1.377, 6.46, 9.816], [0.407, 1.832, 6.41], [3.043, 1.366, 8.128], [9.001, 9.326, 8.258], [4.945, 4.82, 6.028], [0.233, 7.231, 5.359], [8.151, 8.543, 12.132], [9.237, 6.753, 5.798], [3.649, 7.841, 9.54], [8.638, 3.799, 6.083], [2.546, 6.866, 8.783], [3.883, 5.871, 6.603], [1.753, 7.31, 5.885], [0.864, 7.307, 11.133], [9.153, 2.938, 14.098], [4.475, 10.356, 9.554], [9.83, 2.774, 5.582], [2.514, 5.866, 5.708], [5.71, 3.415, 8.056], [1.439, 0.007, 13.043], [1.925, 10.013, 11.624], [7.04, 8.724, 5.882], [5.541, 4.172, 12.848], [0.923, 8.925, 10.877], [8.46, 1.379, 8.064], [5.567, 3.38, 9.675], [7.735, 0.509, 11.361], [4.424, 7.41, 6.628], [8.304, 7.144, 11.319], [5.634, 8.903, 5.078], [5.729, 5.373, 11.827], [8.102, 2.098, 11.179], [9.16, 6.843, 7.421], [8.917, 5.226, 5.37], [3.502, 1.12, 9.617], [8.014, 7.311, 9.736], [3.354, 1.25, 6.559], [6.888, 8.104, 7.404], [8.386, 7.529, 15.205], [7.098, 3.296, 5.786], [4.581, 2.198, 6.048], [8.854, 0.055, 7.214], [3.42, 9.322, 11.69], [3.209, 2.627, 14.482], [1.863, 7.658, 7.505], [7.226, 6.087, 11.91], [3.656, 7.849, 14.127], [4.403, 8.979, 10.432], [8.114, 7.74, 5.135], [8.854, 1.441, 23.516], [1.299, 1.217, 18.101], [7.652, 4.965, 19.956], [6.044, 1.438, 23.566], [8.854, 4.943, 23.514], [7.764, 9.92, 17.818], [1.114, 3.189, 21.755], [3.61, 8.439, 23.517], [4.807, 1.494, 19.023], [7.702, 8.336, 19.864], [1.256, 8.471, 18.144], [10.149, 10.188, 23.143], [4.946, 4.701, 19.564], [3.692, 3.109, 19.441], [3.605, 1.446, 23.512], [2.198, 3.121, 18.015], [7.482, 1.44, 22.044], [0.306, 3.249, 13.97], [3.646, 6.688, 21.558], [7.769, 6.543, 17.841], [8.86, 8.441, 23.517], [7.81, 1.437, 19.924], [-0.27, 4.829, 19.388], [3.602, 4.943, 23.518], [6.044, 4.939, 23.568], [3.639, 3.196, 21.558], [6.366, 4.888, 18.159], [4.899, 6.69, 23.143], [9.006, 10.204, 19.35], [2.233, 4.941, 22.042], [8.91, 3.229, 19.476], [9.153, 6.7, 19.446], [3.907, 6.692, 19.528], [6.365, 3.19, 21.754], [10.151, 6.69, 23.139], [5.199, 6.601, 17.938], [2.666, 10.193, 17.975], [-0.007, 6.764, 17.76], [2.421, 1.404, 19.962], [8.891, 3.188, 21.56], [1.627, 3.305, 15.54], [1.336, 5.125, 18.039], [7.481, 4.94, 22.043], [6.554, 8.296, 18.004], [8.894, 10.188, 21.559], [0.795, 4.94, 23.565], [5.046, 8.676, 19.294], [3.889, 10.291, 19.532], [0.794, 1.439, 23.57], [6.051, 8.441, 23.569], [6.368, 10.189, 21.751], [4.894, 3.19, 23.141], [5.442, 3.697, 16.896], [2.573, 6.8, 18.082], [6.37, 6.691, 21.757], [4.902, 10.188, 23.142], [1.118, 10.19, 21.755], [3.644, 10.186, 21.56], [10.158, 1.689, 19.126], [8.894, 6.691, 21.557], [0.014, 10.099, 17.837], [2.237, 8.441, 22.043], [2.23, 1.44, 22.044], [2.538, 8.453, 19.936], [2.488, 5.005, 19.879], [1.12, 6.692, 21.749], [1.286, 1.435, 16.141], [10.145, 3.188, 23.143], [3.076, 5.233, 13.671], [7.486, 8.44, 22.044], [0.801, 8.438, 23.566], [5.557, 8.786, 16.305], [8.023, 3.7, 17.748], [3.637, 6.984, 16.143], [3.312, 10.353, 14.95], [1.898, 6.973, 12.3], [10.053, 9.734, 15.029], [4.708, 4.233, 14.848], [4.628, 6.588, 12.046], [2.262, 3.244, 12.18], [6.985, 1.606, 16.604], [6.442, 7.892, 14.56], [1.796, 8.433, 16.203], [5.462, 6.152, 15.233], [8.412, 4.208, 14.767], [0.195, 4.373, 16.563], [-0.296, 8.431, 19.644], [2.764, 4.962, 16.276], [8.562, 2.755, 12.551], [8.988, 5.691, 16.13]]}, "run_times": ["melt and quench of 2 cells with the learned potential PET-MAD, 64 runs (162 atoms): 2,030 to 5,521 s each on 4 vCPUs (AMD EPYC, Intel Xeon).", "r²SCAN relaxation in VASP, 128 runs (162 atoms): 865 to 6,816 s each on 16 vCPUs (AMD EPYC, Intel Xeon).", "HSE06 single point in VASP, 4 runs (162 atoms): 1,138 to 2,024 s each on 16 vCPUs (AMD EPYC, Intel Xeon)."]}